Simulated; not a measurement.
{"formula": "TiNI", "space_group": "Pmmn", "property": "band gap under pressure", "method": {"name": "r²SCAN+rVV10, from cells of slightly less and more volume with the shape and atoms relaxed, at 0 K", "program": "dft", "known_error": "In our tests of r²SCAN on nine mostly stiff crystals without moments, the gap's dE/d ln V was on average 1.0 eV from the measured one and its dE/dP 7 meV per GPa, though a soft crystal's error per GPa can be many times that."}, "notes": ["Its molecules, chains or layers are only weakly bound to one another, so the modulus, and any slope per GPa, is rough."], "caution": "Some of these results are doubtful; see the notes after them.", "values": {"gap_slope_with_pressure_meV_per_GPa": -28.8, "gap_slope_with_log_volume_eV": 0.94, "least_direct_gap_slope_with_log_volume_eV": 0.94, "hydrostatic_bulk_modulus_GPa": 32.6}, "structure": {"origin_choice": 2, "cell": {"a": 3.521, "b": 3.928, "c": 9.026}, "sites": [["Ti", "2a", 0.25, 0.25, 0.0777], ["N", "2b", 0.25, 0.75, 0.0342], ["I", "2b", 0.25, 0.75, 0.6796]], "relaxed_in": "r²SCAN+rVV10", "starting_structure": "a measured one from the Crystallography Open Database"}, "ground_state": {"method": "r²SCAN+rVV10", "program": "dft", "energy_above_hull_meV_per_atom": 0, "band_gap_eV": 0.06, "band_gap_with_spin_orbit_eV": 0.0, "magnetic_order": "none"}, "notes_on_the_results": {"notes": ["With 1% less and more volume (steps of 0.01 in ln V), and the shape and atoms relaxed, the pressure changes by +0.35 and −0.30 GPa, which is a bulk modulus of 32.6 GPa. Each 1% of volume changes a by 0.10%, b by 0.08% and c by 0.82%.", "The r²SCAN+rVV10 gap changes by −10 meV when squeezed and by +9 meV when stretched, so dE/d ln V is 0.94 eV and dE/dP is −28.8 meV per GPa.", "The gap stays direct, so the least direct gap has nearly the same slope.", "A slope of under 1 eV in the volume is within the method's error, so even its sign is unsure.", "Spin–orbit coupling closes the gap in r²SCAN+rVV10, so these values, which leave it out, may be far off.", "The remaining notes are on the crystal's structure and ground state.", "In r²SCAN+rVV10, a gap as narrow as this crystal's is often half the real one, or less."]}, "run_times": {"this_property": ["r²SCAN+rVV10 relaxation in a fixed cell, 6 runs (6 atoms, 720 k-points): from 8 s to 23 s (both of those: 1 step) on 16 vCPUs, summing to 94 s.", "r²SCAN+rVV10 single point with band energies, 2 runs (6 atoms, 336 k-points): 9 s (bands at 314 k-points) and 12 s (bands at 303 k-points) on 16 vCPUs (AMD EPYC).", "Together these used 31 vCPU-minutes."]}}